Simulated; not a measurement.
{"formula": "Ba6Ge25", "space_group": "P4_132", "property": "relaxed structure and ground state", "method": {"name": "AM05", "program": "VASP 6.6.1", "in_general": "The crystal is relaxed with density functional theory in VASP, a plane-wave PAW code, using AM05, a GGA functional, with spin. DFT starts from a learned potential's guess (PET-MAD or PET-OMat) where that lies near the starting structure, and from the starting structure too where the guess goes far. A few collinear magnetic orders are tried wherever a moment survives, and the relaxation keeps the starting symmetry unless such an order lowers it. All this is at 0 K, for perfectly ordered crystals, without zero-point energy, spin–orbit coupling, a Hubbard U or long-range dispersion forces. VASP gives the energies, forces and stresses, and our own optimiser moves the atoms and the cell, with the stress corrected for the finite cutoff."}, "values": {"volume_Å3_per_atom": 24.75, "density_g_per_cm3": 5.71, "formation_energy_eV_per_atom": -0.308, "band_gap_eV": 0.0, "magnetic_order": "none"}, "structure": {"cell": {"a": 14.531}, "sites": [["Ba", "4a", 0.375, 0.375, 0.375], ["Ba", "8c", 0.0581, 0.0581, 0.0581], ["Ba", "12d", 0.125, 0.1888, 0.4388], ["Ge", "8c", 0.2187, 0.2187, 0.2187], ["Ge", "8c", 0.8255, 0.8255, 0.8255], ["Ge", "12d", 0.125, 0.8296, 0.0796], ["Ge", "24e", -0.0016, 0.2959, 0.0423], ["Ge", "24e", 0.0107, 0.3749, 0.3163], ["Ge", "24e", 0.0847, 0.5839, 0.6481]], "relaxed_in": "AM05", "starting_structure": "a measured one from the Crystallography Open Database", "before_relaxation": {"space_group": "P4_132", "cell": {"a": 14.556}, "sites": [["Ba", "4a", 0.375, 0.375, 0.375], ["Ba", "8c", 0.0607, 0.0607, 0.0607], ["Ba", "12d", 0.125, 0.1887, 0.4387], ["Ge", "8c", 0.2182, 0.2182, 0.2182], ["Ge", "8c", 0.8249, 0.8249, 0.8249], ["Ge", "12d", 0.125, 0.8309, 0.0809], ["Ge", "24e", 0.0001, 0.2962, 0.0429], ["Ge", "24e", 0.0101, 0.3767, 0.3147], ["Ge", "24e", 0.0834, 0.5847, 0.6468]]}}, "measured": ["The calculation began from the structure of COD 8103608 (Carrillo-Cabrera et al., Zeitschrift fuer Kristallographie - New Crystal Structures, 2000)."], "notes_on_the_results": {"notes": ["Relaxed Ba₆Ge₂₅: space group P4_132, 124 atoms in the primitive cell, 24.75 Å³ per atom, 5.71 g/cm³", "Neighbours: Ba1 has 8 Ge (6 at 3.40 and 2 at 3.93 Å) [3 more Ge at 4.20 Å]. Ba2 has 19 Ge at 3.36 to 3.66 Å [1 more Ge at 4.04 Å]. Ba3 has 14 Ge at 3.33 to 4.03 Å [4 more Ge at 4.18 to 4.29 Å]. Ge1 has 3 Ge at 2.55 Å and 5 Ba (3 at 3.50, 1 at 3.93 and 1 at 4.04 Å) [3 more Ge at 4.04 Å]. Ge2 has 4 Ge (1 at 2.49 and 3 at 2.55 Å) and 1 Ba at 3.36 Å [3 more Ba at 4.03 Å]. Ge3 has 4 Ge (2 at 2.48 and 2 at 2.57 Å) and 2 Ba at 3.47 Å. Ge4 and Ge5 have 4 Ge at 2.48 to 2.59 Å and 4 Ba at 3.38 to 3.91 Å [more Ge from 3.87 Å]. Ge6 has 3 Ge (1 at 2.48, 1 at 2.54 and 1 at 2.55 Å) and 3 Ba (1 at 3.33, 1 at 3.40 and 1 at 3.66 Å) [2 more Ba at 4.29 to 4.40 Å].", "Formation energy: −0.308 eV per atom, from bcc Ba (space group Im-3m) and Ge (space group Fd-3m).", "Magnetism: no moments survive from a start with parallel spins.", "Band gap (AM05): none, so it is a metal. Its Fermi level lies about 0.5 eV above a gap of about 0.5 eV, with 16 electrons between them for every 124 atoms. The density of states at the Fermi level, averaged over about 0.1 eV, is 0.47 per eV per atom."]}, "run_times": {"this_calculation": ["The learned potential PET-MAD, first guess at the structure, which DFT may not use (124 atoms): 21 s on 4 vCPUs (AMD EPYC).", "VASP, AM05 single point, 2 runs (124 atoms): 54 min (4 k-points, spin-polarised, light settings) and 2.8 h (3×3×3 k-mesh) on 32 vCPUs (AMD EPYC).", "The learned potential PET-OMat, finite-difference Hessian to precondition DFT's relaxation (124 atoms): 26 s on 4 vCPUs (AMD EPYC).", "VASP, AM05 relaxation (124 atoms, 2×2×2 k-mesh, 6 steps): 10 h on 32 vCPUs (AMD EPYC).", "VASP, AM05 single point with band energies (124 atoms, 3×3×3 k-mesh, bands at 18 k-points): 7.8 h on 32 vCPUs (AMD EPYC).", "Together these used 686 vCPU-hours."]}}